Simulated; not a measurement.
{"formula": "Ba3CaY3Te8", "space_group": "R-3m", "property": "Bader charges", "method": {"name": "r²SCAN+rVV10, with Bader's analysis of the density", "program": "our DFT code", "known_error": "In our tests on over 100 crystals, our DFT code's and VASP's mean charges of an element differed by 0.01 e in the median, and by about 0.3 e at most, in perchlorates, where our DFT code's match a calculation with all the electrons."}, "notes": ["A Bader charge is not an oxidation state: in a salt it's usually smaller, and in an alloy it also counts how the atoms share the space.", "Our own script averages the atoms' charges, and gives any maximum of the density on a bond between two like atoms of a non-metal or metalloid to those atoms.", "Electrons between the atoms, as in an electride, count as an atom's unless the density has a maximum there.", "The values leave out spin–orbit coupling."], "structure": {"cell": {"a": 9.013, "c": 23.566}, "sites": [["Ba", "9d", 0.5, 0, 0.5], ["Ca", "3a", 0, 0, 0], ["Y", "9e", 0.5, 0, 0], ["Te", "6c", 0, 0, 0.2609], ["Te", "18h", 0.1609, 0.8391, 0.5931]], "relaxed_in": "r²SCAN+rVV10", "starting_structure": "a calculated one from the Alexandria database"}, "values": {"mean_charges_e": {"Ba": 1.35, "Ca": 1.46, "Y": 1.84, "Te": -1.38}, "mean_basin_volumes_Å3": {"Ba": 29.2, "Ca": 14.9, "Y": 16.9, "Te": 49.6}}, "ground_state": {"method": "r²SCAN+rVV10", "program": "our DFT code", "energy_above_hull_meV_per_atom": 50, "magnetic_order": "none"}, "notes_on_the_results": {"notes": ["The remaining notes are on the crystal's structure and ground state.", "The ground state's Fermi level lies about 0.5 eV above a gap of about 1.0 eV, with 1 electron between them for every 15 atoms."]}, "run_times": {"this_property": ["Our DFT code, r²SCAN+rVV10 single point with Bader charges (15 atoms, 196 k-points): 20 s on 16 vCPUs (AMD EPYC)."]}}